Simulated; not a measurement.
{"formula": "Ni5SbTe2", "space_group": "I4/mmm", "property": "one free layer's structure and bands, and the energy to peel it off the crystal", "method": {"name": "r²SCAN+rVV10", "program": "dft", "known_error": "In our tests its exfoliation energies lay within the wide scatter of measurements for three crystals and 35% under the one measurement for a fourth, and of gapless layers only graphene has been compared, whose work function it put 0.3 eV too low."}, "notes": ["The layer's values leave out spin–orbit coupling.", "The shortest contact between the crystal's layers is Te–Te.", "The layer was relaxed with about 14 Å of vacuum between its images, keeping its symmetry, and wasn't tested for distortions or unstable vibrations. Its cell is converged to about 0.3% by its stress, with any steps made between relaxations in fixed cells.", "The space group and the ground state are the bulk crystal's, as are the sizes of the errors in the later notes, though their warnings about the method hold for the layer too."], "values": {"exfoliation_energy_meV_per_Å2": 30.9, "exfoliation_energy_meV_per_atom": 55, "layer_band_gap_eV": 0.0, "layer_states_at_fermi_level_per_eV_per_atom": 0.58, "layer_work_function_eV": 4.36, "layer_magnetic_order": "none", "layer_thickness_between_outermost_nuclei_Å": 6.71, "layer_strain_when_freed_percent": 0.0, "layer_spacing_in_the_crystal_Å": 9.48, "shortest_contact_between_layers_Å": 3.85}, "structure": {"free_layer": {"layer_group_in_its_standard_setting": "p4/mmm", "cell": {"a": 3.775, "b": 3.775, "gamma": 90.0}, "columns": ["element", "x", "y", "height_Å"], "atoms": [["Ni", 0.0, 0.5, -1.738], ["Ni", 0.5, 0.0, -1.738], ["Ni", 0.0, 0.0, 0.0], ["Ni", 0.0, 0.5, 1.738], ["Ni", 0.5, 0.0, 1.738], ["Sb", 0.5, 0.5, 0.0], ["Te", 0.0, 0.0, -3.354], ["Te", 0.0, 0.0, 3.354]], "relaxed_in": "r²SCAN+rVV10"}, "bulk_crystal": {"cell": {"a": 3.775, "c": 18.958}, "sites": [["Ni", "2a", 0, 0, 0], ["Ni", "8g", 0, 0.5, 0.0918], ["Sb", "2b", 0, 0, 0.5], ["Te", "4e", 0, 0, 0.177]], "relaxed_in": "r²SCAN+rVV10", "starting_structure": "a calculated one from the Alexandria database"}}, "ground_state": {"method": "r²SCAN+rVV10", "program": "dft", "energy_above_hull_meV_per_atom": 0, "magnetic_order": "none"}, "run_times": {"this_property": ["r²SCAN+rVV10 single point, 4 runs (8 atoms): from 16 s (225 k-points, spin-polarised, cell with vacuum) to 37 s (1,575 k-points) on 16 vCPUs (AMD EPYC), summing to 97 s.", "r²SCAN+rVV10 single point, 2 runs (8 atoms, 225 k-points, cell with vacuum): 20 to 21 s each on 4 vCPUs (AMD EPYC).", "r²SCAN+rVV10 relaxation in a fixed cell, 2 runs (8 atoms, 225 k-points, cell with vacuum): 11 s (3 steps) and 12 s (4 steps) on 16 vCPUs (AMD EPYC).", "r²SCAN+rVV10 single point with band energies (8 atoms, 225 k-points, bands at 96 k-points, cell with vacuum): 18 s on 16 vCPUs (AMD EPYC).", "Together these used 40 vCPU-minutes."]}}